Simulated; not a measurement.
{"material": "amorphous Al₀.₇Nb₀.₃O₁.₈ on monolayer WS₂", "family": "amorphous insulators on monolayer channels", "design": {"channel": "WS2", "host": "Al", "guest": "Nb", "share": 0.3, "nitrogen": 0}, "what": "one cell of amorphous Al₀.₇Nb₀.₃O₁.₈", "formula": "Al28Nb12O72", "method": "Quenched from the melt with the learned potential PET-MAD, which also gave the vibrations, and relaxed with its cell in r²SCAN (our DFT code). The gap with vibrations is from one snapshot, so its difference from the gap at rest is noisy. A gap is at Γ. It passes over one filled level for every 20 anions, and up to as many empty ones that are spread over fewer than ten atoms. The number of empty levels that are passed over is 4 in r²SCAN, 3 in HSE06, and in dielectric-dependent PBE0 3 at rest and 3 in the snapshot. So those four gaps may not all end on the same level. With 3 empty levels passed over in each, and the same filled ones, the gaps would be 3.90, 5.10, 6.58 and 6.35 eV. Our DFT code is version 0.2.0, and VASP is version 6.6.1, in our patched build r10. PET-MAD gives forces in two ways, as the gradient of its energy and by a quicker direct prediction, which needn't agree with it. This cell was quenched with the gradient, and the glasses in the method's own check against measurements with the direct forces. The optical permittivity is from r²SCAN in VASP.", "check_against_measurements": {"summary": "This method failed its check, against 20 barriers for holes by photoemission on MoS₂ and WS₂ of one or more layers. A change of insulator was 1.31 eV off (root mean square), where 0.5 was allowed and predicting no change gives 1.28. The values were 1.0 eV off, and the worst, one each of TiO₂ and ZnO, 2.5 eV. Three changes of channel on silica were 0.95 eV off, against 0.57. Six conduction edges by internal photoemission were from 0.4 eV too low to 1.4 eV too high. These figures are from before hydrogen was tethered to the anions in the melt. The channel's gap, which the barrier for electrons subtracts, is unchecked, as are the density, the permittivity and the bonds.", "properties": {}}, "caveats": ["By our own rule, a cell is partly crystallised if its cations' strongest Bragg peak is over half a perfect crystal's. Glassy ones have 0.15 to 0.4 of it, and some lie between.", "The hybrid's gaps of these glasses can miss those of real films by about 2 eV either way. Silica's is 9.9 eV against a measured 8.9 (Afanas'ev and Stesmans, 2000)."], "quench_ps": 13.8, "partly_crystallised": false, "density_g_cm3": 3.499, "optical_permittivity_zz": 3.112, "gap_ev": {"r2scan": 3.933, "hse06": 5.1, "dielectric_dependent_pbe0": 6.584, "dielectric_dependent_pbe0_with_vibrations": 6.352}, "cations": {"Al": {"anions_around": 4.536, "median_bond_angstrom": 1.801}, "Nb": {"anions_around": 5.417, "median_bond_angstrom": 1.972}}, "largest_force_left_ev_angstrom": 0.057, "structure_from_learned_potential": {"lattice_angstrom": [[11.33, 0.0, 0.0], [0.0, 11.33, 0.0], [0.0, 0.0, 11.33]], "sites_fractional": [["O", 0.7018, 0.3396, 0.8723], ["Al", 0.4602, 0.7133, 0.8096], ["Al", 0.7446, 0.7395, 0.7787], ["Al", 0.2886, 0.5609, 0.3876], ["Al", 0.297, 0.9068, 0.1663], ["O", 0.2129, 0.6485, 0.0759], ["O", 0.4509, 0.695, 0.6258], ["O", 0.1402, 0.5001, 0.6911], ["Al", 0.3757, 0.3287, 0.9592], ["O", 0.2845, 0.6984, 0.4716], ["O", 0.5442, 0.0856, 0.24], ["Nb", 0.433, 0.7727, 0.3981], ["Al", 0.281, 0.9313, 0.8714], ["O", 0.9809, 0.1578, 0.8536], ["O", 0.3393, 0.2345, 0.3443], ["O", 0.0878, 0.1741, 0.3125], ["O", 0.4008, 0.8172, 0.2407], ["O", 0.7772, 0.133, 0.8142], ["O", 0.2597, 0.2547, 0.6427], ["Al", 0.9022, 0.6549, 0.9741], ["Nb", 0.2572, 0.6452, 0.6406], ["Nb", 0.6375, 0.3446, 0.0552], ["Al", 0.8178, 0.6427, 0.5301], ["Al", 0.4077, 0.2064, 0.6852], ["O", 0.4443, 0.5974, 0.3716], ["O", 0.7517, 0.9323, 0.427], ["Nb", 0.6378, 0.3394, 0.5258], ["O", 0.5583, 0.5819, 0.1589], ["O", 0.4182, 0.874, 0.8042], ["Al", 0.9191, 0.432, 0.1281], ["O", 0.7922, 0.0451, 0.62], ["Al", 0.4955, 0.4857, 0.2731], ["O", 0.0032, 0.0495, 0.1078], ["O", 0.5003, 0.7539, 0.9635], ["O", 0.2793, 0.4854, 0.5238], ["O", 0.9247, 0.5838, 0.1094], ["Nb", 0.6195, 0.7207, 0.0921], ["O", 0.6705, 0.1849, 0.0616], ["Nb", 0.9333, 0.1378, 0.2313], ["O", 0.5733, 0.9418, 0.6307], ["Al", 0.5584, 0.35, 0.7975], ["O", 0.9299, 0.3789, 0.7402], ["Al", 0.0144, 0.8959, 0.1167], ["Al", 0.5736, 0.5929, 0.6307], ["O", 0.0719, 0.4176, 0.1748], ["O", 0.3265, 0.468, 0.255], ["O", 0.9327, 0.8547, 0.2422], ["O", 0.7889, 0.0494, 0.225], ["Al", 0.8008, 0.8282, 0.3197], ["Al", 0.1255, 0.852, 0.7329], ["O", 0.5225, 0.344, 0.1877], ["O", 0.7522, 0.4338, 0.1114], ["O", 0.2628, 0.8298, 0.6546], ["O", 0.0955, 0.7071, 0.6827], ["O", 0.2617, 0.4133, 0.0095], ["Al", 0.2309, 0.1221, 0.3449], ["O", 0.5932, 0.7713, 0.4383], ["O", 0.9907, 0.7894, 0.0086], ["O", 0.8012, 0.3453, 0.536], ["O", 0.567, 0.2241, 0.6755], ["O", 0.5135, 0.4088, 0.9498], ["O", 0.7423, 0.6952, 0.9898], ["O", 0.5621, 0.4026, 0.3998], ["O", 0.0457, 0.5932, 0.9], ["O", 0.1849, 0.0093, 0.7718], ["O", 0.1497, 0.6086, 0.3134], ["O", 0.3981, 0.9077, 0.4798], ["Al", 0.1231, 0.7062, 0.9669], ["Al", 0.932, 0.4043, 0.5861], ["Al", 0.4949, 0.9158, 0.9574], ["O", 0.7638, 0.7643, 0.6191], ["O", 0.9304, 0.3609, 0.9862], ["O", 0.0917, 0.8298, 0.4433], ["O", 0.9761, 0.9039, 0.7463], ["O", 0.3011, 0.0483, 0.2304], ["O", 0.6058, 0.9231, 0.0659], ["Al", 0.1879, 0.3858, 0.5982], ["Nb", 0.8708, 0.2893, 0.8613], ["Al", 0.6592, 0.0477, 0.1417], ["Nb", 0.0504, 0.7461, 0.3265], ["O", 0.149, 0.8529, 0.1898], ["O", 0.3296, 0.6268, 0.7898], ["O", 0.5525, 0.4397, 0.668], ["O", 0.8909, 0.2856, 0.2005], ["O", 0.0329, 0.1251, 0.6267], ["O", 0.0567, 0.3314, 0.5224], ["O", 0.409, 0.2833, 0.8168], ["O", 0.6955, 0.7812, 0.2221], ["O", 0.6079, 0.6616, 0.7725], ["O", 0.9314, 0.558, 0.5947], ["Al", 0.0446, 0.1765, 0.4717], ["Al", 0.7683, 0.0832, 0.4667], ["Al", 0.4042, 0.9095, 0.6365], ["Nb", 0.9267, 0.0552, 0.7319], ["O", 0.6893, 0.557, 0.535], ["O", 0.1809, 0.8173, 0.88], ["O", 0.7178, 0.8936, 0.8155], ["O", 0.6537, 0.1863, 0.4612], ["O", 0.383, 0.2073, 0.0554], ["O", 0.366, 0.0629, 0.656], ["Al", 0.0077, 0.5884, 0.7446], ["Al", 0.6694, 0.8591, 0.5382], ["O", 0.9049, 0.1316, 0.4151], ["O", 0.8676, 0.6538, 0.8109], ["Al", 0.2081, 0.1, 0.6416], ["Nb", 0.6512, 0.0321, 0.7605], ["Nb", 0.4278, 0.1917, 0.2129], ["Nb", 0.2051, 0.4965, 0.138], ["O", 0.8779, 0.709, 0.3979], ["O", 0.1836, 0.09, 0.487], ["O", 0.5376, 0.0496, 0.8728], ["O", 0.3448, 0.9415, 0.0146]]}, "structure_after_r2scan": {"lattice_angstrom": [[11.417, 0.079, 0.081], [0.079, 11.021, 0.191], [0.081, 0.191, 11.403]], "sites_fractional": [["O", 0.697, 0.3434, 0.8705], ["Al", 0.4609, 0.7053, 0.8302], ["Al", 0.7371, 0.7329, 0.7854], ["Al", 0.2886, 0.5662, 0.3887], ["Al", 0.2973, 0.9061, 0.1606], ["O", 0.2073, 0.6401, 0.0762], ["O", 0.4644, 0.7199, 0.6006], ["O", 0.1417, 0.4978, 0.6907], ["Al", 0.3753, 0.3262, 0.9618], ["O", 0.281, 0.7041, 0.4724], ["O", 0.5493, 0.0773, 0.2489], ["Nb", 0.4367, 0.7804, 0.3983], ["Al", 0.2829, 0.9263, 0.8659], ["O", 0.9807, 0.1608, 0.8509], ["O", 0.3387, 0.2311, 0.3427], ["O", 0.0876, 0.1644, 0.3092], ["O", 0.4009, 0.818, 0.2387], ["O", 0.7771, 0.1315, 0.8199], ["O", 0.2607, 0.2513, 0.6455], ["Al", 0.8995, 0.6555, 0.9665], ["Nb", 0.2558, 0.6451, 0.6375], ["Nb", 0.6311, 0.3446, 0.0542], ["Al", 0.8158, 0.6462, 0.5267], ["Al", 0.4072, 0.2023, 0.6923], ["O", 0.4427, 0.6018, 0.3726], ["O", 0.755, 0.941, 0.4355], ["Nb", 0.6391, 0.3487, 0.5293], ["O", 0.5653, 0.5854, 0.1644], ["O", 0.4201, 0.8656, 0.8055], ["Al", 0.9144, 0.4277, 0.1257], ["O", 0.7945, 0.0541, 0.6271], ["Al", 0.4949, 0.4882, 0.276], ["O", 0.0024, 0.0556, 0.1014], ["O", 0.4998, 0.7503, 0.974], ["O", 0.2807, 0.4851, 0.5249], ["O", 0.9139, 0.5825, 0.1027], ["Nb", 0.6291, 0.7255, 0.0943], ["O", 0.6748, 0.1823, 0.0651], ["Nb", 0.9349, 0.1288, 0.2328], ["O", 0.5754, 0.9485, 0.6274], ["Al", 0.5537, 0.3543, 0.7978], ["O", 0.9315, 0.3918, 0.7427], ["Al", 0.0208, 0.8969, 0.1103], ["Al", 0.5742, 0.6033, 0.6274], ["O", 0.0629, 0.4167, 0.1837], ["O", 0.3275, 0.4695, 0.2612], ["O", 0.9437, 0.8655, 0.2422], ["O", 0.7897, 0.0266, 0.2268], ["Al", 0.8029, 0.8585, 0.3109], ["Al", 0.1247, 0.85, 0.7361], ["O", 0.5216, 0.3453, 0.1912], ["O", 0.7468, 0.4303, 0.1053], ["O", 0.2629, 0.8291, 0.6559], ["O", 0.0947, 0.706, 0.6815], ["O", 0.2595, 0.3979, 0.0279], ["Al", 0.2325, 0.1164, 0.3442], ["O", 0.5981, 0.7838, 0.4199], ["O", 0.9903, 0.7908, 0.0056], ["O", 0.8037, 0.3382, 0.5462], ["O", 0.5663, 0.224, 0.6812], ["O", 0.5075, 0.4147, 0.9475], ["O", 0.7401, 0.7012, 0.975], ["O", 0.5646, 0.4077, 0.4007], ["O", 0.0431, 0.5905, 0.8973], ["O", 0.1809, 0.0075, 0.7727], ["O", 0.1483, 0.6086, 0.3172], ["O", 0.3966, 0.9188, 0.4754], ["Al", 0.1188, 0.6998, 0.9672], ["Al", 0.9319, 0.4041, 0.5858], ["Al", 0.4931, 0.9175, 0.9569], ["O", 0.7492, 0.7579, 0.62], ["O", 0.927, 0.3559, 0.9863], ["O", 0.0898, 0.84, 0.4431], ["O", 0.9749, 0.8979, 0.756], ["O", 0.3022, 0.0484, 0.2262], ["O", 0.6015, 0.9222, 0.0665], ["Al", 0.1869, 0.3832, 0.5969], ["Nb", 0.8668, 0.2922, 0.861], ["Al", 0.6601, 0.0422, 0.1455], ["Nb", 0.0469, 0.7502, 0.3342], ["O", 0.1526, 0.8523, 0.1823], ["O", 0.3452, 0.6187, 0.7757], ["O", 0.5469, 0.4457, 0.6652], ["O", 0.8851, 0.279, 0.2032], ["O", 0.031, 0.1204, 0.6246], ["O", 0.0578, 0.3317, 0.5211], ["O", 0.4051, 0.2859, 0.8183], ["O", 0.7154, 0.7838, 0.2131], ["O", 0.5997, 0.6563, 0.7745], ["O", 0.9333, 0.562, 0.5873], ["Al", 0.0445, 0.1732, 0.4701], ["Al", 0.7706, 0.0923, 0.477], ["Al", 0.4115, 0.8975, 0.6326], ["Nb", 0.927, 0.0547, 0.7361], ["O", 0.6901, 0.5536, 0.5336], ["O", 0.187, 0.8069, 0.8784], ["O", 0.7115, 0.8909, 0.8134], ["O", 0.653, 0.1926, 0.4657], ["O", 0.4067, 0.2007, 0.0552], ["O", 0.3678, 0.0559, 0.6617], ["Al", 0.005, 0.5815, 0.7429], ["Al", 0.6628, 0.8599, 0.5333], ["O", 0.906, 0.13, 0.4149], ["O", 0.8653, 0.6477, 0.8057], ["Al", 0.2122, 0.095, 0.6399], ["Nb", 0.6498, 0.0368, 0.7573], ["Nb", 0.4325, 0.1864, 0.2164], ["Nb", 0.2011, 0.489, 0.1501], ["O", 0.876, 0.7218, 0.3975], ["O", 0.1854, 0.0892, 0.4877], ["O", 0.5338, 0.0514, 0.8689], ["O", 0.3419, 0.9421, 0.0084]]}, "run_times": ["r²SCAN and HSE06 on the channel in our DFT code, 2 runs (3 to 12 atoms): 22 to 28 s each on 16 vCPUs (AMD EPYC, Intel Xeon).", "melt and quench of the film with PET-MAD, 16 runs (135 atoms): 810 to 2,739 s each on 4 vCPUs (AMD EPYC, Intel Xeon).", "relaxation of the sheet on the film with PET-MAD and D3, 16 runs (171 atoms): 274 to 690 s each on 4 vCPUs (AMD EPYC, Intel Xeon).", "r²SCAN+rVV10 relaxation of the stack in our DFT code, 16 runs (171 atoms): 51 to 318 s each on 16 vCPUs (AMD EPYC, Intel Xeon).", "melt, quench and vibrations of the glass with PET-MAD, on its energy's gradient, 6 runs (112 atoms): 5,863 to 6,122 s each on 4 vCPUs (AMD EPYC).", "r²SCAN relaxation of the glass in our DFT code, 6 runs (112 atoms): 132 to 457 s each on 16 vCPUs (AMD EPYC).", "levels of the glass in our DFT code, once with HSE06 and twice with dielectric-dependent PBE0, 6 runs (112 atoms): 163 to 801 s each on 16 vCPUs (AMD EPYC, Intel Xeon)."]}